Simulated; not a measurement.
{"material": "amorphous Zn₆₅Ge₂₅W₁₀ oxide", "nominal_atomic_percent": {"Ge": 10.2, "O": 59.18, "W": 4.08, "Zn": 26.53}, "how_its_cells_were_made": "The learned potential PET-MAD-S 1.6 cooled 6 melts of about 98 atoms (starting temperature 3000 to 3900 K) at 66 to 86 K/ps, with its pressure corrected to DFT's, to 45% of their starting temperature, and then to 300 K in a few ps. VASP, in r²SCAN+rVV10 without spin, then relaxed each glass's atoms and volume at 0 K. Springs kept the hot anions from pairing. So fast a quench leaves more disorder than a real glass has, and the composition may really crystallise or unmix.", "cell": "Number 5 of 6. One cell's values scatter about the glass's.", "atoms_in_the_cell": {"Ge": 10, "O": 58, "W": 4, "Zn": 26}, "structure": {"method": "A learned potential's quench, last relaxed in r²SCAN+rVV10 by our DFT code.", "cubic_cell_side_angstrom": 10.743, "positions_angstrom": {"Ge": [[4.75, 5.34, 8.77], [4.32, 6.45, 0.9], [3.07, 1.33, 9.96], [0.51, 7.2, 7.95], [0.24, 2.49, 2.66], [10.1, 7.16, 5.06], [4.92, 3.01, 4.94], [2.86, 1.09, 3.39], [7.21, 9.73, 10.72], [5.79, 0.4, 3.71]], "O": [[9.53, 0.68, 6.57], [6.78, 3.12, 0.25], [4.41, 9.44, 7.73], [3.22, 5.24, 1.48], [3.41, 4.31, 9.18], [3.56, 7.8, 0.14], [10.2, 7.88, 6.67], [5.82, 4.37, 7.81], [5.46, 7.68, 4.96], [5.65, 9.63, 0.78], [0.7, 7.87, 4.22], [1.7, 2.17, 9.35], [0.8, 4.13, 2.3], [1.57, 1.37, 2.27], [1.62, 8.44, 8.53], [7.93, 0.57, 0.18], [8.58, 7.88, 4.39], [10.41, 10.17, 3.42], [9.2, 5.42, 0.45], [5.41, 6.84, 2.23], [7.9, 5.29, 9.16], [9.79, 1.98, 1.51], [10.04, 5.48, 4.62], [5.79, 4.45, 4.55], [3.47, 2.36, 0.62], [3.66, 2.67, 3.71], [10.5, 2.41, 4.32], [4.03, 2.76, 6.42], [2.25, 9.08, 2.4], [5.44, 5.79, 10.4], [1.56, 5.98, 7.28], [6.38, 1.46, 2.4], [10.23, 0.05, 9.19], [4.62, 10.65, 5.26], [10.21, 6.94, 9.34], [8.27, 3.66, 6.04], [7.17, 9.69, 6.47], [2.08, 0.54, 4.88], [3.19, 5.59, 4.62], [0.0, 9.43, 0.8], [2.68, 10.43, 10.44], [10.52, 7.18, 2.0], [8.19, 4.29, 2.56], [6.93, 1.49, 7.92], [9.94, 5.11, 7.61], [6.74, 9.67, 3.75], [9.41, 2.96, 9.27], [0.74, 4.63, 9.97], [2.24, 0.29, 7.34], [4.28, 6.74, 7.86], [0.81, 3.01, 6.94], [6.25, 1.76, 4.92], [4.64, 1.19, 9.17], [4.19, 0.13, 2.77], [7.98, 8.43, 0.9], [2.66, 8.47, 5.83], [7.44, 6.89, 6.59], [7.32, 9.45, 9.0]], "W": [[9.72, 4.8, 9.38], [0.52, 8.83, 2.57], [7.08, 8.22, 5.48], [3.34, 9.99, 6.35]], "Zn": [[3.72, 9.58, 1.11], [3.5, 8.14, 8.98], [10.59, 0.53, 4.99], [5.94, 10.55, 8.14], [6.5, 8.46, 2.24], [1.73, 4.21, 8.2], [7.94, 2.48, 1.81], [9.56, 7.5, 0.31], [0.05, 1.69, 8.27], [2.25, 2.0, 6.32], [7.25, 5.0, 0.28], [3.08, 6.56, 6.24], [7.74, 4.16, 4.32], [8.85, 10.16, 7.91], [2.23, 4.97, 3.2], [7.59, 5.05, 7.26], [7.93, 1.77, 6.29], [7.67, 2.08, 9.61], [5.22, 2.56, 7.99], [9.86, 5.31, 2.36], [10.26, 3.93, 5.84], [4.9, 6.09, 3.96], [5.27, 2.21, 1.02], [9.88, 0.43, 0.38], [2.34, 3.99, 0.2], [1.0, 9.73, 9.78]]}}, "density": {"method": "The volume that VASP's r²SCAN+rVV10 gave after the learned potential's quench.", "known_error": "It was 4% from the measured density (root mean square) in 45 oxide glasses and dense films.", "g_per_cm3": 5.48}, "thermal_conductivity": {"method": "Calculated by the harmonic theory of Allen and Feldman, in r²SCAN+rVV10 without spin, by our plane-wave PAW DFT code. That relaxed the cell's atoms again at its volume, to 0.003 eV/Å, and found its force constants by perturbation theory, at 500 eV and Γ. They were interpolated to 4×4×4 wavevectors, with the long-ranged forces of the Born charges. A mode's diffusivity sums its couplings to the others by the heat flux, and we gave that sum's delta function a Gaussian's standard deviation of 0.99 meV, which is four spacings of the lower half of the modes. The modes have Bose–Einstein statistics, and the structure is frozen at every temperature. Anharmonicity, the long free paths of sound waves, any electrons' heat and a film's interfaces are left out.", "known_error": "It usually reads low, and it failed its check on films. For about 55 bulk oxide glasses at room temperature, it gave a median 0.8 of the measured value, and 0.65 to 1.1 for eight in ten. About a quarter of those were measured as diffusivities, which we multiplied by our own heat capacities. For 19 oxide and nitride films the median was 0.8 too, but that range was 0.5 to 1.6, and it predicted the changes between one laboratory's films no better than assuming none. In–Zn and In–Ga–Zn oxides read 0.45 to 0.75, and no oxide of Hf or Zr could be checked. Other temperatures are nearly unchecked, and the cold values can be much lower still, as Si₃N₄'s was at 100 K.", "at_300_k_w_per_m_k": 0.66, "along_x_y_and_z_at_300_k_w_per_m_k": [0.693, 0.622, 0.666], "by_temperature_w_per_m_k": {"100 K": 0.411, "150 K": 0.517, "200 K": 0.583, "250 K": 0.628, "300 K": 0.66, "400 K": 0.7, "500 K": 0.723, "600 K": 0.737}}, "dielectric_response": {"method": "Perturbation theory in r²SCAN+rVV10 by our DFT code, on a shifted 2×2×2 mesh, with the ions' part from the harmonic modes at Γ. One soft mode can dominate that part in a cell.", "known_error": "These weren't themselves checked against measurements. In 356 oxide cells both constants were a median 2% above those of a method in VASP, whose static constant erred by about 25% against measured oxides. That one was 1.6 to 1.8 times too high for five of nine films with much La or Zr, and only 0.4 to 0.6 of the four highest measured constants, those of Nb₂O₅, SrTa₂O₆, LaLuO₃ and a bismuth borate.", "electronic_dielectric_constant": 3.72, "static_dielectric_constant": 12.9, "mean_born_charges_e": {"Ge": 3.38, "O": -1.93, "W": 5.22, "Zn": 2.19}}, "run_times": ["r²SCAN+rVV10 relaxation, perturbation theory with a field and Allen–Feldman sums in our DFT code (98 atoms): 549 s on 16 vCPUs (AMD EPYC)."]}